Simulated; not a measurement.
{"formula": "Ag2GaAl4", "space_group": "R-3m", "property": "orbital make-up of the electronic states", "method": {"name": "r²SCAN, with Löwdin's projections of the states", "program": "our DFT code", "known_error": "In our tests on 61 crystals, our DFT code and VASP agreed within 0.05 eV on a centre and 1 point on a share nine times in ten, but another choice of orbitals often changes a share by 10 to 60% of itself, and typically moves a centre by 0.1 eV, or by 0.3 for an early metal's d and 0.7 for a metal's p."}, "notes": ["Our DFT code projects the states on free atoms' orbitals, made orthogonal by Löwdin's method, and our own script averages over energy, so counts and shares are approximate.", "A shell's centre is the mean energy of the middle 80% of its filled states, over all its element's atoms, and its marks are the means around their 10% and 90% points. Its count includes its share of the bonds, so a formally empty shell has one too.", "Energies are from the Fermi level, and states are counted down to −12 eV, or −17 for Ga 4s, Ga 4p and Al 3p. A shell may have gaps between its marks, so its centre is a mean and needn't be a level. Weight in a distant band can pull a mark far out, and the centre too.", "Densities of states are of both spins, and are converged to about 5%, except beside narrow peaks and in dips. Those at the Fermi level are averaged over about 0.1 eV, so beside a steep edge they take in its tail.", "The rest of the states lies in shells that aren't named, such as most elements' outer s, or in no orbital, as between the atoms. Most metals' empty p shells aren't projected on, so their neighbours' counts and shares take in part of that weight."], "structure": {"cell": {"a": 2.952, "c": 45.788}, "sites": [["Ag", "6c", 0, 0, 0.4283], ["Ga", "3a", 0, 0, 0], ["Al", "6c", 0, 0, 0.1427], ["Al", "6c", 0, 0, 0.286]], "relaxed_in": "r²SCAN", "starting_structure": "a calculated one from the Alexandria database"}, "values": {"filled_shells": {"Ag 4d": {"electrons_per_atom": 9.8, "centre_eV": -5.9, "lower_mark_eV": -7.1, "upper_mark_eV": -4.5}, "Ga 4s": {"electrons_per_atom": 1.1, "centre_eV": -5.86, "lower_mark_eV": -10.8, "upper_mark_eV": -1.4}, "Ga 4p": {"electrons_per_atom": 2.0, "centre_eV": -4.61, "lower_mark_eV": -9.6, "upper_mark_eV": -0.8}, "Al 3p": {"electrons_per_atom": 2.2, "centre_eV": -4.4, "lower_mark_eV": -8.7, "upper_mark_eV": -0.9}}, "states_at_the_fermi_level_per_eV_per_atom": 0.34, "mean_states_per_eV_per_atom_in_ranges_from_the_fermi_level": {"−1.5 to 0 eV": 0.3, "−0.3 to 0 eV": 0.3, "0 to 0.3 eV": 0.35, "0 to 1.5 eV": 0.33}, "shares_at_the_fermi_level_percent": {"Al 3p": 40, "Ga 4p": 15, "Ag 4d": 5, "Ga 4s": 4, "the rest": 36}, "states_at_the_fermi_level_per_eV_per_atom_of_its_element": {"Ag 4d": 0.064, "Ga 4s": 0.092, "Ga 4p": 0.35, "Al 3p": 0.24}}, "ground_state": {"method": "r²SCAN", "program": "our DFT code", "energy_above_hull_meV_per_atom": 31, "magnetic_order": "none"}, "notes_on_the_results": {"notes": ["Within 1.5 eV of the Fermi level the density of states, per eV and atom and averaged over about 0.1 eV, is highest (0.37) at +0.05 eV. Within 1.5 eV of the Fermi level it is lowest (0.23) at −0.35 eV."]}, "run_times": {"this_property": ["Our DFT code, r²SCAN single point with density of states (7 atoms, 14×14×14 k-mesh, 26×26×26 k-mesh for the density of states): 31 s on 16 vCPUs (AMD EPYC)."]}}